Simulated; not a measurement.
{"formula": "MnO(SO4)", "space_group": "Pnma", "property": "orbital make-up of the electronic states", "method": {"name": "r²SCAN+U (U = 1.7 eV on Mn), with Löwdin's projections of the states", "program": "our DFT code", "known_error": "In our tests on eleven compounds of Cr to Ni, VASP's U, which acts on other orbitals than our DFT code's, gave the d states 1 to 9 points more of the valence edge, in one made the lowest empty state another band's, and moved the d states' centre up by up to 0.4 eV and the anion's p down by up to 0.6 in the five where those were compared, while another choice of orbitals often changes a share by 10 to 60% of itself."}, "notes": ["Our DFT code projects the states on free atoms' orbitals, made orthogonal by Löwdin's method, and our own script averages over energy, so counts and shares are approximate.", "A shell's centre is the mean energy of the middle 80% of its filled states, over all its element's atoms, and its marks are the means around their 10% and 90% points. Its count includes its share of the bonds, so a formally empty shell has one too.", "What a shell has below the lowest energy that is counted, as in the 2s bands of N, O and F, is left out, so its count can be short.", "Energies are from the valence-band top, and states are counted down to −12 eV. A shell may have gaps between its marks, so its centre is a mean and needn't be a level. Weight in a distant band can pull a mark far out, and the centre too.", "The U lowers the filled states of the shell that it acts on and raises the empty ones, so these figures depend on its size.", "The shares of the highest filled and the lowest empty state are means over any states that are degenerate with them. Those within 0.3 eV can differ, since a flatter band nearby can outweigh that state.", "The rest of the states lies in shells that aren't named, such as most elements' outer s, or in no orbital, as between the atoms. Most metals' empty p shells aren't projected on, so their neighbours' counts and shares take in part of that weight.", "The remaining notes are on the crystal's structure and ground state.", "In our tests on oxides, the gap in r²SCAN with a U missed measured ones by 0.5 eV on average, and was about as often too wide as too narrow.", "r²SCAN+U can choose the wrong magnetic order, or give one to a crystal that really has none."], "caution": "The crystal's structure or ground state is in some doubt; see the notes after the results.", "values": {"filled_shells": {"Mn 3d": {"electrons_per_atom": 4.8, "centre_eV": -4.3, "lower_mark_eV": -6.9, "upper_mark_eV": -1.2}, "S 3p": {"electrons_per_atom": 1.2, "centre_eV": -7.67, "lower_mark_eV": -8.8, "upper_mark_eV": -4.1}, "O 2p": {"electrons_per_atom": 4.8, "centre_eV": -3.96, "lower_mark_eV": -8.5, "upper_mark_eV": -1.0}}, "shares_within_0.3_eV_of_the_valence_band_top_percent": {"O 2p": 83, "Mn 3d": 15, "the rest": 2}, "shares_within_0.3_eV_of_the_conduction_band_bottom_percent": {"Mn 3d": 64, "O 2p": 23, "S 3p": 2, "the rest": 10}, "shares_of_the_highest_filled_state_percent": {"O 2p": 86, "Mn 3d": 13, "the rest": 2}, "shares_of_the_lowest_empty_state_percent": {"Mn 3d": 69, "O 2p": 16, "S 3p": 2, "the rest": 13}}, "structure": {"cell": {"a": 6.864, "b": 6.19, "c": 7.143}, "sites": [["Mn", "4c", 0.126, 0.25, 0.245], ["S", "4c", 0.3723, 0.25, 0.6268], ["O", "4c", 0.0554, 0.25, 0.9858], ["O", "4c", 0.196, 0.25, 0.5097], ["O", "4c", 0.3758, 0.25, 0.1827], ["O", "8d", 0.1252, 0.5639, 0.2546]], "relaxed_in": "r²SCAN+U (U = 1.7 eV on Mn)", "starting_structure": "a guess, made by putting other elements into another crystal's structure, and relaxing or resizing it with learned potentials"}, "ground_state": {"method": "r²SCAN+U", "program": "our DFT code", "energy_above_hull_meV_per_atom": 118, "magnetic_order": "antiferromagnetic"}, "notes_on_the_results": {"notes": ["The remaining notes are on the crystal's structure and ground state.", "Another structure of this formula, one from the Materials Project in space group P-1, lies 23 meV per atom below the crystal.", "Another structure of this formula, one from the Materials Project in space group C2/c, lies 13 meV per atom below the crystal.", "In rougher runs, whose k-points may differ, another magnetic order lies only 2.7 meV per Mn above the one that is given, and has a gap in r²SCAN+U that is about 0.3 eV narrower."]}, "run_times": {"this_property": ["Our DFT code, r²SCAN+U single point with density of states (56 atoms, 45 k-points, 288-point k-mesh for the density of states, spin-polarised): 3.8 min on 16 vCPUs (AMD EPYC)."]}}